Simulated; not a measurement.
{"formula": "HfTiFe2Co2Al2", "space_group": "P-4m2", "property": "electric field gradients and quadrupole couplings", "method": {"name": "r²SCAN", "program": "dft", "known_error": "In our tests on 74 crystals, 83 quadrupole couplings of various elements lay typically 10% from the measured ones, and within 25% four times in five, though small ones can be far off."}, "notes": ["The gradients are for atoms at rest. Vzz is the tensor's principal value of largest size. A coupling is the size of eQVzz/h, for the isotope's tabulated quadrupole moment Q (Stone, IAEA, INDC(NDS)-0833, 2021). A site's number counts its element's sites in the structure's order.", "Spin–orbit coupling is left out, which can move the gradients at and beside Hf. In our tests it moved some heavy elements' by next to nothing, and Bi's in Bi₂Se₃ by over half.", "The remaining notes are on the crystal's structure and ground state.", "r²SCAN puts the magnetic metals Cr, Fe and Co too low in energy beside many of their compounds, so one that has been made can seem unstable, most of all where that element is among its competing phases.", "In an intermetallic compound, boride, carbide or silicide of a transition metal, the gap in r²SCAN can be too wide as well as too narrow."], "structure": {"cell": {"a": 4.146, "c": 5.877}, "sites": [["Hf", "1a", 0, 0, 0], ["Ti", "1c", 0.5, 0.5, 0.5], ["Fe", "2g", 0, 0.5, 0.2602], ["Co", "2g", 0, 0.5, 0.7412], ["Al", "1b", 0.5, 0.5, 0], ["Al", "1d", 0, 0, 0.5]], "relaxed_in": "r²SCAN", "starting_structure": "a calculated one from the Open Quantum Materials Database"}, "values": {"sites": {"Hf": {"Vzz_1e21_V_per_m2": -0.016, "asymmetry": 0.0, "isotope": "177Hf", "quadrupole_coupling_size_MHz": 1.32, "highest_NQR_line_MHz": 0.282}, "Ti": {"Vzz_1e21_V_per_m2": 0.11, "asymmetry": 0.0, "isotope": "49Ti", "quadrupole_coupling_size_MHz": 0.655, "highest_NQR_line_MHz": 0.14}, "Fe": {"Vzz_1e21_V_per_m2": -0.31, "asymmetry": 0.76}, "Co": {"Vzz_1e21_V_per_m2": -0.126, "asymmetry": 0.05, "isotope": "59Co", "quadrupole_coupling_size_MHz": 1.28, "highest_NQR_line_MHz": 0.274}, "Al1": {"Vzz_1e21_V_per_m2": 0.28, "asymmetry": 0.0, "Vzz_axis": "along c", "isotope": "27Al", "quadrupole_coupling_size_MHz": 1.01, "highest_NQR_line_MHz": 0.303}, "Al2": {"Vzz_1e21_V_per_m2": -0.26, "asymmetry": 0.0, "Vzz_axis": "along c", "isotope": "27Al", "quadrupole_coupling_size_MHz": 0.914, "highest_NQR_line_MHz": 0.274}}}, "ground_state": {"method": "r²SCAN", "program": "dft", "energy_above_hull_meV_per_atom": 56, "magnetic_order": "none"}, "notes_on_the_results": {"notes": ["By Löwdin's projections, Al1's p orbital along the axis of Vzz holds 0.89 electrons, and the two across it 0.88 each on average; Al2's p orbital along the axis of Vzz holds 0.89 electrons, and the two across it 0.89 each on average. These counts move charge from anions to cations, so they compare only between sites with like neighbours, and to about 0.03 electron. In our tests an imbalance of under 0.2 electron followed the gradient poorly."]}, "run_times": {"this_property": ["r²SCAN single point with electric field gradients (8 atoms, 392 k-points): 17 s on 4 vCPUs (AMD EPYC).", "r²SCAN single point (8 atoms, 392 k-points): 24 s on 4 vCPUs (AMD EPYC).", "Together these used 2.7 vCPU-minutes."]}}